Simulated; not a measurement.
{"formula": "Zn5TeSe4", "space_group": "R3m", "property": "electronic permittivity and Born charges", "method": {"name": "HSE06 perturbation theory, with the ions held, on the structure from r²SCAN", "program": "dft", "known_error": "In our tests of HSE06 on 19 crystals without moments, the electronic permittivity was typically 2% from the measured one, and at worst 35% too low."}, "notes": ["Those differ slightly, which adds to the error of any difference between the runs, and can by itself fail a check.", "The indices and the reflectance, at normal incidence, hold well below the gap and above the vibrations, and the polarisability is by Clausius and Mossotti's relation. A single permittivity is a mean over directions, and the single index and the reflectance follow from the mean electronic permittivity. The principal indices are listed lowest first, and the birefringence is their spread.", "Tensors have x along a and y in the plane of a and b, and a Born tensor is that of the atom at its site's listed position, with a row for each direction of the field. An element's sites are numbered in the structure's order.", "The structure's stability wasn't tested in HSE06.", "The values leave out spin–orbit coupling.", "The remaining notes are on the crystal's structure and ground state.", "With spin–orbit coupling a gap in r²SCAN is usually too narrow, so it needn't be nearer the real one than the gap without."], "caution": "Some of these results are doubtful; see the notes after them.", "values": {"electronic_permittivity": 6.35, "refractive_index": 2.52, "principal_refractive_indices": [2.515, 2.524, 2.524], "birefringence": 0.009, "reflectance_below_the_gap": 0.187, "electronic_polarisability_Å3_per_formula_unit": 36.5, "electronic_permittivity_tensor": [[6.37, 0, 0], [0, 6.37, 0], [0, 0, 6.32]], "born_charges_e": [{"site": "Zn1", "mean": 1.87, "tensor": [[1.86, 0, 0], [0, 1.86, 0], [0, 0, 1.89]]}, {"site": "Zn2", "mean": 2.12, "tensor": [[2.11, 0, 0], [0, 2.11, 0], [0, 0, 2.13]]}, {"site": "Zn3", "mean": 2.13, "tensor": [[2.12, 0, 0], [0, 2.12, 0], [0, 0, 2.15]]}, {"site": "Zn4", "mean": 2.04, "tensor": [[2.07, 0, 0], [0, 2.07, 0], [0, 0, 2.0]]}, {"site": "Zn5", "mean": 2.13, "tensor": [[2.12, 0, 0], [0, 2.12, 0], [0, 0, 2.15]]}, {"site": "Te", "mean": -1.77, "tensor": [[-1.76, 0, 0], [0, -1.76, 0], [0, 0, -1.78]]}, {"site": "Se1", "mean": -2.12, "tensor": [[-2.13, 0, 0], [0, -2.13, 0], [0, 0, -2.08]]}, {"site": "Se2", "mean": -2.14}, {"site": "Se3", "mean": -2.13, "tensor": [[-2.12, 0, 0], [0, -2.12, 0], [0, 0, -2.16]]}, {"site": "Se4", "mean": -2.13, "tensor": [[-2.12, 0, 0], [0, -2.12, 0], [0, 0, -2.15]]}]}, "structure": {"cell": {"a": 4.072, "c": 49.845}, "sites": [["Zn", "3a", 0, 0, 0], ["Zn", "3a", 0, 0, 0.1946], ["Zn", "3a", 0, 0, 0.398], ["Zn", "3a", 0, 0, 0.593], ["Zn", "3a", 0, 0, 0.7963], ["Te", "3a", 0, 0, 0.6459], ["Se", "3a", 0, 0, 0.049], ["Se", "3a", 0, 0, 0.2439], ["Se", "3a", 0, 0, 0.4473], ["Se", "3a", 0, 0, 0.8456]], "relaxed_in": "r²SCAN", "starting_structure": "a calculated one from the Alexandria database"}, "ground_state": {"method": "r²SCAN", "program": "dft", "energy_above_hull_meV_per_atom": 20, "magnetic_order": "none"}, "notes_on_the_results": {"notes": ["The field's k-mesh was a little too coarse. So HSE06's response is corrected by two thirds of the change that r²SCAN shows from that mesh to a converged one, since HSE06's electronic permittivity changed by about that share in our tests. Uncorrected, the mean electronic permittivity is 6.24.", "Where the gap without exact exchange is narrow or closed, as it is here, HSE06's electronic permittivity can be far off.", "The remaining notes are on the crystal's structure and ground state.", "Without spin–orbit coupling, a narrow gap in r²SCAN of a compound of Sb, Te, Hg or Tl can be too wide as well as too narrow."]}, "run_times": {"this_property": ["HSE06 single point (10 atoms, 49 k-points): 37 s on 16 vCPUs (AMD EPYC).", "HSE06 DFPT permittivity and Born charges with their ground state (10 atoms, 49 k-points): 18 min on 32 vCPUs (AMD EPYC).", "r²SCAN DFPT permittivity and Born charges with their ground state (10 atoms, 49 k-points): 1.9 min on 16 vCPUs (AMD EPYC).", "r²SCAN DFPT permittivity and Born charges with their ground state (10 atoms, 121 k-points, 289-point k-mesh for the density and further k-points of its own for the field's response): 61 s on 16 vCPUs (AMD EPYC).", "Together these used 10 vCPU-hours."]}}